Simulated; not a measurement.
{"series": "Wet etching of Ge(OH)₃–Cl, with 3 further water molecules", "what_changes": "the etchant", "about": "These values are gathered from the members' own records, and the series may have further members that aren't given here. A pair of members is compared in the methods that have both. The methods disagree on it if two put it in opposite orders, each by more than any stated margin, and it's otherwise too close to tell if one is within that margin. Signs are counted likewise. A percentage is null where the mean size is within the margin. Agreement between methods doesn't show that they're right.", "quantities": [{"quantity": "the free-energy barrier at 25 °C, in kJ/mol, as the largest rise from the separate reactants, their complex or an intermediate", "methods_and_checks": ["Each cluster is a free molecule, whose name gives the bond that breaks after a dash, or as atoms 1 and 2 of its SMILES, and one step's rate isn't a film's etch rate. The functionals' values are def2-TZVPD single points by PySCF 2.15.1, in SMD water unless another continuum is named, on B3LYP-D4's structures, which a learned potential proposed, and with B3LYP-D4's vibrations. Any CCSD(T) is Psi4 1.11's DLPNO, with MP2's correction to the basis limit and ωB97M-V's solvation. The separate reactants are the cluster alone, and the etchant with its waters, each at 1 mol/L but for water, which is pure. Every method's barrier is along the path whose top is the lowest found by ωB97M-V, though it may start from a minimum beside that path, and every method's highest free energy is on that same path, which needn't be the lowest by the other methods. These calculations missed their check against measurements. ωB97M-V's barriers are 13 kJ/mol (17%) off on average for molecules in water, and order 49 of 53 clearly different pairs rightly, but its differences are about as far off as the measured ones are large. Against films' etch rates it's 27 kJ/mol (30%) off for Si, Ge and their compounds, and 44 (54%) too low for metals' oxides. It orders only 24 of 35 clear pairs of films rightly, and wrongly makes nitride faster than silica in dilute HF, and Ge slower than Si in H₂O₂.", {"for": ["OH⁻", "H₃O⁺ (hydrolysis)"], "about": "Water's own path also runs in such a bath, so a barrier above water's doesn't mean that this etchant slows the step."}, {"for": ["H₃O⁺ (hydrolysis)"], "about": "H₃O⁺ has to stay beside the bond, and one of its own few waters attacks, so its barrier is probably higher than in a bath. "}, {"for": ["HF with H₃O⁺", "HCl"], "about": "The etchant's parts start together, and the cost of bringing them together from a dilute bath is left out."}], "members": [{"member": "water", "note": "Associative.", "ωB97M-V": 28.2, "PBE0-D3(BJ)": 25.1, "r²SCAN-D4": 19.6, "LC-ωPBE-D3(BJ)": 32.6, "ωB97M-V in C-PCM": 27.3}, {"member": "OH⁻", "note": "Associative.", "ωB97M-V": 34.7, "PBE0-D3(BJ)": 39.3, "r²SCAN-D4": 30.2, "LC-ωPBE-D3(BJ)": 37.3, "CCSD(T)": 51.6, "ωB97M-V in C-PCM": 31.3}, {"member": "H₃O⁺ (hydrolysis)", "note": "Associative.", "PBE0-D3(BJ)": 76.3, "r²SCAN-D4": 69.9, "LC-ωPBE-D3(BJ)": 82.7, "ωB97M-V in C-PCM": 89.4}, {"member": "HF", "note": "Associative.", "ωB97M-V": 32.8, "PBE0-D3(BJ)": 34.4, "r²SCAN-D4": 25.6, "LC-ωPBE-D3(BJ)": 37.1, "CCSD(T)": 45.8, "ωB97M-V in C-PCM": 35.6}, {"member": "F⁻", "note": "Associative.", "ωB97M-V": 21.6, "PBE0-D3(BJ)": 23.9, "r²SCAN-D4": 14.1, "LC-ωPBE-D3(BJ)": 30.6, "CCSD(T)": 28.7, "ωB97M-V in C-PCM": 9.3}, {"member": "HF₂⁻", "note": "Associative.", "ωB97M-V": 25.3, "PBE0-D3(BJ)": 28.8, "r²SCAN-D4": 15.4, "LC-ωPBE-D3(BJ)": 36.5, "ωB97M-V in C-PCM": 14.2}, {"member": "HF with H₃O⁺", "note": "Associative. Its zero leaves out the coming together of HF and H₃O⁺ from a dilute bath, whose free energy is +21 kJ/mol by ωB97M-V at 1 mol/L, from three waters round each.", "ωB97M-V": 43.4, "PBE0-D3(BJ)": 46.3, "r²SCAN-D4": 42.3, "LC-ωPBE-D3(BJ)": 53.3, "ωB97M-V in C-PCM": 61.9}, {"member": "H₃PO₄", "note": "Associative.", "ωB97M-V": 26.9, "PBE0-D3(BJ)": 24.9, "r²SCAN-D4": 20.7, "LC-ωPBE-D3(BJ)": 29.1, "ωB97M-V in C-PCM": 43.4}, {"member": "HCl", "note": "Associative. Its zero leaves out the coming together of Cl⁻ and H₃O⁺ from a dilute bath, whose free energy is +22 kJ/mol by ωB97M-V at 1 mol/L, from three waters round each.", "ωB97M-V": 25.1, "PBE0-D3(BJ)": 23.7, "r²SCAN-D4": 20.2, "LC-ωPBE-D3(BJ)": 30.2, "ωB97M-V in C-PCM": 20.4}, {"member": "H₂O₂, keeping its O–O bond", "note": "Associative.", "ωB97M-V": 51.4, "PBE0-D3(BJ)": 44.7, "r²SCAN-D4": 34.1, "LC-ωPBE-D3(BJ)": 56.4, "ωB97M-V in C-PCM": 46.6}]}, {"quantity": "the path's highest free energy above the separate reactants at 25 °C, in kJ/mol", "methods_and_checks": ["Each cluster is a free molecule, whose name gives the bond that breaks after a dash, or as atoms 1 and 2 of its SMILES, and one step's rate isn't a film's etch rate. The functionals' values are def2-TZVPD single points by PySCF 2.15.1, in SMD water unless another continuum is named, on B3LYP-D4's structures, which a learned potential proposed, and with B3LYP-D4's vibrations. Any CCSD(T) is Psi4 1.11's DLPNO, with MP2's correction to the basis limit and ωB97M-V's solvation. The separate reactants are the cluster alone, and the etchant with its waters, each at 1 mol/L but for water, which is pure. Every method's barrier is along the path whose top is the lowest found by ωB97M-V, though it may start from a minimum beside that path, and every method's highest free energy is on that same path, which needn't be the lowest by the other methods. These calculations missed their check against measurements. ωB97M-V's barriers are 13 kJ/mol (17%) off on average for molecules in water, and order 49 of 53 clearly different pairs rightly, but its differences are about as far off as the measured ones are large. Against films' etch rates it's 27 kJ/mol (30%) off for Si, Ge and their compounds, and 44 (54%) too low for metals' oxides. It orders only 24 of 35 clear pairs of films rightly, and wrongly makes nitride faster than silica in dilute HF, and Ge slower than Si in H₂O₂.", {"for": ["OH⁻", "H₃O⁺ (hydrolysis)"], "about": "Water's own path also runs in such a bath, so a barrier above water's doesn't mean that this etchant slows the step."}, {"for": ["H₃O⁺ (hydrolysis)"], "about": "H₃O⁺ has to stay beside the bond, and one of its own few waters attacks, so its barrier is probably higher than in a bath. "}, {"for": ["HF with H₃O⁺", "HCl"], "about": "The etchant's parts start together, and the cost of bringing them together from a dilute bath is left out."}], "members": [{"member": "water", "ωB97M-V": 28.2, "PBE0-D3(BJ)": 25.1, "r²SCAN-D4": 19.6, "LC-ωPBE-D3(BJ)": 32.6, "ωB97M-V in C-PCM": 27.3}, {"member": "OH⁻", "ωB97M-V": 11.4, "PBE0-D3(BJ)": 12.7, "r²SCAN-D4": -0.4, "LC-ωPBE-D3(BJ)": 19.8, "CCSD(T)": 23.6, "ωB97M-V in C-PCM": -3.6}, {"member": "H₃O⁺ (hydrolysis)", "PBE0-D3(BJ)": 76.3, "r²SCAN-D4": 69.9, "LC-ωPBE-D3(BJ)": 82.7, "ωB97M-V in C-PCM": 89.4}, {"member": "HF", "ωB97M-V": 32.8, "PBE0-D3(BJ)": 34.4, "r²SCAN-D4": 25.6, "LC-ωPBE-D3(BJ)": 37.1, "CCSD(T)": 45.8, "ωB97M-V in C-PCM": 35.6}, {"member": "F⁻", "ωB97M-V": 21.6, "PBE0-D3(BJ)": 23.9, "r²SCAN-D4": 14.1, "LC-ωPBE-D3(BJ)": 30.6, "CCSD(T)": 28.7, "ωB97M-V in C-PCM": 7.6}, {"member": "HF₂⁻", "ωB97M-V": 25.3, "PBE0-D3(BJ)": 28.8, "r²SCAN-D4": 15.4, "LC-ωPBE-D3(BJ)": 36.5, "ωB97M-V in C-PCM": 14.2}, {"member": "HF with H₃O⁺", "ωB97M-V": 43.4, "PBE0-D3(BJ)": 46.3, "r²SCAN-D4": 42.3, "LC-ωPBE-D3(BJ)": 53.3, "ωB97M-V in C-PCM": 61.9}, {"member": "H₃PO₄", "ωB97M-V": 26.9, "PBE0-D3(BJ)": 24.9, "r²SCAN-D4": 20.4, "LC-ωPBE-D3(BJ)": 29.1, "ωB97M-V in C-PCM": 26.7}, {"member": "HCl", "ωB97M-V": 25.1, "PBE0-D3(BJ)": 23.7, "r²SCAN-D4": 20.2, "LC-ωPBE-D3(BJ)": 30.2, "ωB97M-V in C-PCM": 20.4}, {"member": "H₂O₂, keeping its O–O bond", "ωB97M-V": 51.4, "PBE0-D3(BJ)": 44.7, "r²SCAN-D4": 34.1, "LC-ωPBE-D3(BJ)": 56.4, "ωB97M-V in C-PCM": 46.6}]}, {"quantity": "the free energy of the whole reaction with the neutral reagent, between separate molecules with no explicit water at 25 °C, in kJ/mol", "methods_and_checks": ["Each cluster is a free molecule, whose name gives the bond that breaks after a dash, or as atoms 1 and 2 of its SMILES, and one step's rate isn't a film's etch rate. The functionals' values are def2-TZVPD single points by PySCF 2.15.1, in SMD water unless another continuum is named, on B3LYP-D4's structures, which a learned potential proposed, and with B3LYP-D4's vibrations. Any CCSD(T) is Psi4 1.11's DLPNO, with MP2's correction to the basis limit and ωB97M-V's solvation. The separate reactants are the cluster alone, and the etchant with its waters, each at 1 mol/L but for water, which is pure.", "Against eight measured equilibria, ωB97M-V's net reactions are 28 kJ/mol (109%) too favourable for the four in which HF replaces a borate's OH, and 6 (47%) off on average for the rest.", {"for": ["HF"], "about": "Against the NBS tables (Wagman et al., J. Phys. Chem. Ref. Data 11, Suppl. 2, 1982), ωB97M-V in SMD hydrates a lone HF 14 kJ/mol (43%) too weakly, and a water 4 kJ/mol (16%) too strongly, which by itself makes the side with HF too high."}], "members": [{"member": "water", "ωB97M-V": 26.3, "PBE0-D3(BJ)": 31.4, "r²SCAN-D4": 27.3, "LC-ωPBE-D3(BJ)": 24.9, "CCSD(T)": 25.0, "ωB97M-V in C-PCM": 21.9}, {"member": "HF", "ωB97M-V": 4.4, "PBE0-D3(BJ)": 10.8, "r²SCAN-D4": 3.9, "LC-ωPBE-D3(BJ)": 3.2, "CCSD(T)": 6.5, "ωB97M-V in C-PCM": 2.9}, {"member": "H₃PO₄", "ωB97M-V": 32.5, "PBE0-D3(BJ)": 37.1, "r²SCAN-D4": 34.8, "LC-ωPBE-D3(BJ)": 30.1, "CCSD(T)": 31.2, "ωB97M-V in C-PCM": 29.5}, {"member": "H₂O₂, keeping its O–O bond", "ωB97M-V": 47.7, "PBE0-D3(BJ)": 53.5, "r²SCAN-D4": 45.9, "LC-ωPBE-D3(BJ)": 48.4, "CCSD(T)": 44.6, "ωB97M-V in C-PCM": 42.3}], "agreement": {"margin": 4.0, "all methods": {"on_each_member's_sign": {"agree": 3, "disagree": 0, "too_close_to_tell": 1}, "on_each_pair's_order": {"agree": 6, "disagree": 0}}, "PBE0-D3(BJ) against ωB97M-V": {"on_each_member's_sign": {"agree": 4, "disagree": 0}, "on_each_pair's_order": {"agree": 6, "disagree": 0}, "mean_difference": 5.47, "mean_absolute_difference_as_percent_of_the_mean_size": 19.7, "mean_absolute_difference_in_changes_between_members_as_percent_of_their_mean_size": 4.5}, "r²SCAN-D4 against ωB97M-V": {"on_each_member's_sign": {"agree": 3, "disagree": 0, "too_close_to_tell": 1}, "on_each_pair's_order": {"agree": 6, "disagree": 0}, "mean_difference": 0.25, "mean_absolute_difference_as_percent_of_the_mean_size": 5.0, "mean_absolute_difference_in_changes_between_members_as_percent_of_their_mean_size": 10.1}, "LC-ωPBE-D3(BJ) against ωB97M-V": {"on_each_member's_sign": {"agree": 3, "disagree": 0, "too_close_to_tell": 1}, "on_each_pair's_order": {"agree": 6, "disagree": 0}, "mean_difference": -1.08, "mean_absolute_difference_as_percent_of_the_mean_size": 5.1, "mean_absolute_difference_in_changes_between_members_as_percent_of_their_mean_size": 7.0}, "CCSD(T) against ωB97M-V": {"on_each_member's_sign": {"agree": 4, "disagree": 0}, "on_each_pair's_order": {"agree": 6, "disagree": 0}, "mean_difference": -0.9, "mean_absolute_difference_as_percent_of_the_mean_size": 7.0, "mean_absolute_difference_in_changes_between_members_as_percent_of_their_mean_size": 11.5}, "ωB97M-V in C-PCM against ωB97M-V": {"on_each_member's_sign": {"agree": 3, "disagree": 0, "too_close_to_tell": 1}, "on_each_pair's_order": {"agree": 6, "disagree": 0}, "mean_difference": -3.58, "mean_absolute_difference_as_percent_of_the_mean_size": 12.9, "mean_absolute_difference_in_changes_between_members_as_percent_of_their_mean_size": 9.6}}}]}